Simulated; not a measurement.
{"formula": "Sc6Ru5Cu", "space_group": "Immm", "property": "relaxed structure and formation energy", "method": {"name": "r²SCAN", "program": "dft", "known_error": "On alloys and other crystals with few anions or none in our tests, it missed measured formation enthalpies by 0.05 eV per atom and volumes by 1.5% on average. Its competing phases and elements may have used any of our builds. Put on one zero, their energies agreed within 0.13 meV per atom in nine of ten, but about one magnetic run in fifty ended in another state."}, "notes": ["A learned potential took the relaxation's first steps, and DFT finished it. No distortion of lower symmetry was looked for, except any that an order of spins or orbitals brings, so the crystal may be unstable against one.", "The hull is built from a list of measured and predicted phases of these elements, in the same method. Most of those were relaxed by a learned potential and then loosely by DFT, which in a few left the potential's cell as it was.", "In our tests the cohesive energies of 22 transition metals missed by 0.4 eV per atom on average, and a compound carries its elements' errors in proportion.", "The states at the Fermi level are averaged over about 0.1 eV.", "A label such as Sc1 counts that element's sites, in the structure's order.", "The formation energy is relative to hcp Sc (ferromagnetic in r²SCAN, unlike the real metal; the moments lower that metal by about 40 meV per Sc atom), hcp Ru and fcc Cu.", "Our list of phases has no other structure of this formula, so none was compared."], "values": {"formation_energy_eV_per_atom": -0.565, "energy_above_hull_meV_per_atom": 0, "cohesive_energy_eV_per_atom": 5.53, "band_gap_eV": 0.0, "states_at_fermi_level_per_eV_per_atom": 0.55, "unenhanced_sommerfeld_coefficient_mJ_per_K2_per_mol_of_atoms": 1.29, "density_g_per_cm3": 7.1, "volume_Å3_per_atom": 16.35, "magnetic_order": "none", "dimensions_of_bonding": 3, "is_polar": false, "nearest_neighbours_Å": {"Sc–Ru": 2.74, "Sc–Cu": 2.8}, "neighbours": {"Sc1": "6 Ru (4 at 2.74 and 2 at 2.76 Å), 2 Cu at 2.80 Å and 6 Sc (1 at 3.11, 4 at 3.22 and 1 at 3.31 Å)", "Sc2": "7 Ru at 2.75 to 2.79 Å, 1 Cu at 2.81 Å and 6 Sc at 3.14 to 3.27 Å", "Ru1": "8 Sc (4 at 2.74 and 4 at 2.78 Å), 4 Ru at 3.19 Å and 2 Cu at 3.21 Å", "Ru2": "8 Sc (2 at 2.74, 2 at 2.75 and 4 at 2.76 Å) and 6 Ru (2 at 3.19, 2 at 3.21 and 2 at 3.22 Å)", "Ru3": "8 Sc (4 at 2.76 and 4 at 2.79 Å), 2 Cu at 3.16 Å and 4 Ru (2 at 3.21 and 2 at 3.22 Å)", "Cu": "8 Sc (4 at 2.80 and 4 at 2.81 Å) and 6 Ru (4 at 3.16 and 2 at 3.21 Å)"}, "lowest_mixture_of_other_formulas": [{"formula": "Sc4Ru3Cu", "space_group": "P4/mmm", "share_of_atoms": 0.667, "formation_energy_eV_per_atom": -0.557, "structure_is_from": "Alexandria"}, {"formula": "ScRu", "space_group": "Pm-3m", "share_of_atoms": 0.333, "formation_energy_eV_per_atom": -0.559, "structure_is_from": "the Materials Project"}], "energy_above_that_mixture_meV_per_atom": -7}, "structure": {"cell": {"a": 4.525, "b": 6.418, "c": 13.515}, "sites": [["Sc", "4g", 0, 0.242, 0], ["Sc", "8l", 0, 0.2544, 0.3305], ["Ru", "2b", 0, 0.5, 0.5], ["Ru", "4i", 0, 0, 0.1668], ["Ru", "4j", 0.5, 0, 0.3368], ["Cu", "2c", 0.5, 0.5, 0]], "relaxed_in": "r²SCAN", "before_relaxation": {"source": "a calculated one from the Alexandria database", "space_group": "Immm", "cell": {"a": 4.546, "b": 6.484, "c": 13.599}, "sites": [["Sc", "4g", 0, 0.2414, 0], ["Sc", "8l", 0, 0.2546, 0.3303], ["Ru", "2b", 0, 0.5, 0.5], ["Ru", "4i", 0, 0, 0.1669], ["Ru", "4j", 0.5, 0, 0.3371], ["Cu", "2c", 0.5, 0.5, 0]]}}, "notes_on_the_results": {"notes": ["The relaxed crystal is itself among the listed phases, one from Alexandria.", "No lower state came from starting with parallel spins."]}, "run_times": {"relaxation_and_ground_state": ["The learned potential PET-MAD, first guess at the structure, which DFT may not use (12 atoms): 17 s on 4 vCPUs (AMD EPYC).", "r²SCAN single point, 4 runs (12 atoms): from 11 s (160 k-points, light settings) to 21 s (160 k-points, spin-polarised, light settings) on 4 vCPUs (AMD EPYC), summing to 63 s.", "r²SCAN single point (12 atoms, 480 k-points): 12 s on 16 vCPUs (AMD EPYC).", "r²SCAN relaxation, 2 runs (12 atoms): 13 s (192 k-points, 5 steps) and 17 s (480 k-points, 4 steps) on 16 vCPUs (AMD EPYC).", "r²SCAN single point with band energies (12 atoms, 240 k-points, bands at 193 k-points): 14 s on 16 vCPUs (AMD EPYC).", "Together these used 20 vCPU-minutes."]}}